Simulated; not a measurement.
{"material": "amorphous Ta₆₃Zr₃₇", "nominal_atomic_percent": {"Ta": 63.0, "Zr": 37.0}, "how_its_cells_were_made": "The learned potential PET-MAD-S 1.6 cooled 6 melts of about 100 atoms (starting temperature 2500 to 2800 K) at 20 to 180 K/ps, with its pressure corrected to DFT's, to 45% of their starting temperature, and then to 300 K in a few ps. VASP, in r²SCAN at one k-point, without spin, then relaxed each glass's atoms and volume at 0 K. So fast a quench leaves more disorder than a real glass has, and the composition may really crystallise or unmix.", "cell": "Number 2 of 5. One cell's values scatter about the glass's.", "atoms_in_the_cell": {"Ta": 62, "Zr": 37}, "structure": {"method": "A learned potential's quench, relaxed in r²SCAN by VASP.", "cubic_cell_side_angstrom": 12.609, "positions_angstrom": {"Ta": [[6.98, 7.5, 5.53], [10.43, 10.48, 2.88], [11.34, 0.54, 1.53], [0.92, 9.7, 8.32], [0.47, 10.17, 11.14], [11.11, 8.41, 7.37], [2.54, 9.16, 5.73], [1.81, 4.4, 6.04], [2.99, 9.23, 0.11], [2.27, 1.45, 5.41], [10.01, 5.21, 10.39], [8.9, 8.48, 1.76], [2.03, 6.55, 4.38], [1.64, 4.69, 8.94], [10.26, 2.8, 2.79], [5.13, 6.2, 12.16], [1.41, 7.06, 7.3], [8.79, 1.58, 0.65], [10.63, 9.36, 12.23], [8.96, 6.57, 7.44], [4.36, 6.13, 9.03], [6.53, 7.89, 8.45], [6.82, 2.7, 6.03], [11.63, 5.55, 8.18], [10.98, 3.44, 12.6], [11.77, 0.25, 4.13], [5.14, 8.64, 10.75], [11.66, 7.94, 2.45], [3.0, 10.61, 10.16], [6.35, 2.42, 12.05], [7.67, 12.57, 7.5], [11.71, 2.9, 9.68], [4.73, 2.09, 4.1], [7.74, 10.0, 10.51], [8.95, 0.21, 3.11], [1.89, 8.65, 2.7], [0.1, 5.15, 11.27], [3.58, 11.2, 1.79], [4.96, 0.68, 6.8], [0.65, 7.77, 0.11], [3.6, 6.48, 1.94], [6.87, 0.24, 4.8], [2.78, 3.88, 3.13], [9.5, 1.68, 5.39], [1.96, 12.37, 12.15], [4.26, 11.79, 4.39], [4.22, 3.6, 6.87], [5.62, 11.11, 8.96], [3.74, 8.84, 8.22], [8.37, 9.65, 7.56], [12.04, 7.77, 9.97], [10.73, 6.6, 0.03], [8.99, 2.64, 10.73], [9.35, 7.94, 9.73], [6.51, 5.15, 7.29], [5.07, 4.02, 1.48], [0.78, 12.56, 9.45], [1.55, 2.41, 10.76], [3.86, 0.71, 9.94], [1.6, 11.32, 4.25], [4.33, 6.89, 6.36], [2.2, 2.01, 8.08]], "Zr": [[4.59, 8.53, 3.79], [7.09, 5.21, 10.14], [8.21, 4.56, 0.37], [0.42, 10.69, 1.46], [8.62, 11.22, 0.61], [2.24, 7.55, 10.35], [3.76, 1.74, 0.26], [6.07, 0.35, 1.91], [7.85, 0.1, 10.59], [0.85, 2.58, 0.92], [0.38, 5.5, 1.92], [10.3, 0.8, 8.31], [5.69, 10.11, 6.29], [9.16, 3.54, 7.94], [10.63, 10.65, 9.35], [7.27, 10.2, 3.56], [11.79, 6.03, 5.23], [6.74, 6.64, 2.46], [12.03, 2.83, 6.71], [7.8, 7.49, 12.02], [2.61, 4.97, 12.45], [8.77, 4.79, 5.13], [0.03, 12.2, 6.7], [9.59, 8.14, 4.71], [4.19, 3.67, 10.37], [5.23, 11.57, 11.89], [7.4, 2.88, 3.02], [5.31, 5.04, 4.38], [5.77, 9.09, 0.99], [6.35, 2.24, 8.91], [12.36, 9.35, 4.98], [9.87, 5.7, 2.66], [2.09, 0.83, 2.63], [0.14, 3.19, 3.92], [2.91, 11.67, 7.36], [11.26, 0.33, 11.45], [9.66, 11.21, 5.67]]}}, "density": {"method": "The volume that VASP's r²SCAN gave after the learned potential's quench.", "known_error": "Against 31 measured amorphous metals it was 3% high on average, and its root-mean-square error in a change was 9%.", "g_per_cm3": 12.1}, "resistivity": {"method": "Calculated by the Kubo–Greenwood formula, in r²SCAN without spin, by our plane-wave PAW DFT code, at 500 eV on a shifted 3×3×3 mesh. The formula's delta function is broadened to a half-width of 0.1 eV at 1/e of its height. The conductivity is averaged over the axes. The structure is VASP's relaxed one, with no thermal motion, so the temperature enters only by the Fermi function. Spin–orbit coupling, localisation beyond the cell, and a real sample's impurities, voids and surfaces are left out.", "known_error": "It narrowly missed our bar on 93 measured amorphous metals with under 40% of Mn, Fe and Co. It was about 10% low on average, and the root-mean-square error of the logarithm was 26% (32% among films), against 53% for one constant. By a split made afterwards, the 71 that are based on transition metals give 21% against 28%, with 83% of clearly different pairs in the right order, where our bar is 85%. All ten that measure over 300 µΩ cm came out at 0.4 to 0.7 of that. Only one of the 93 held nitrogen, and none was a boride or phosphide of an early transition metal.", "cautions": ["Some of these results are doubtful; see the notes after them."], "at_300_k_microohm_cm": 145.0, "at_other_broadenings_microohm_cm": {"0.05 eV": 150.0, "0.2 eV": 140.0, "0.4 eV": 131.0}, "notes_on_the_results": {"cautions": ["In this cell, the program found no broadening at which the conductivity is level at 300 K.", "Among the checked alloys that were calculated at 100 to 200 µΩ cm, one constant did as well as this method (22%), so a small difference from another such alloy may not be real."]}}, "density_of_states": {"method": "Our sums over the same levels, in r²SCAN without spin, by our plane-wave PAW DFT code, each broadened by exp(−x²/s²) with s = 0.15 eV, and counting both spins.", "known_error": "It wasn't checked against measurements. A measured Sommerfeld coefficient is larger than the bare one, by the electrons' coupling to vibrations and spins.", "at_the_fermi_level_per_ev_and_atom": 0.96}, "run_times": ["r²SCAN ground state and Kubo–Greenwood sums in our DFT code (99 atoms): 388 s on 16 vCPUs (AMD EPYC)."]}